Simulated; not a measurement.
{"formula": "GaSe", "space_group": "R3m", "property": "point defect", "of": {"defect": "interstitial H"}, "method": {"name": "r²SCAN+rVV10 supercell at one k-point, searched from several starting structures in PBEsol, corrected for its size, and set against HSE06's band edges, with the energies of the states that are stable or nearly so from a larger supercell of 128 atoms", "program": "VASP 6.6.1, with our DFT code for the band edges and the permittivity, and pydefect 0.10.1 for the correction", "known_error": "Hydrogen's levels were 0.07 eV from measured ones on average in eight semiconductors; formation energies were 0.5 eV off for Schottky and Frenkel pairs, nearly all in halides, and a like calculation of neutral oxygen vacancies was 0.8 eV off; those tests had no larger supercell."}, "notes": ["Charges from +1 to −1 were calculated, in a supercell of 48 atoms whose images lie 11.2 Å apart. There, at one mean-value k-point, away from Γ, VASP relaxed 19 defect structures with PBEsol, and then, with r²SCAN+rVV10, the best at each charge that the defect held. A relaxation stops, often at its first step in the second functional, once it is predicted to gain under 4 meV more in the first or 8 meV in the second, and that gain is counted. One that runs out of steps may have up to 50 meV left. The size correction (after Kumagai and Oba) uses a static permittivity of 6.1 to 10.4 by axis.", "H₂ is taken as no richer than at 1000 K and 1 bar, and all else is at 0 K.", "Only its likeliest places were calculated, so a lower one may have been missed. Only the nearest neighbours are listed, so longer bonds may be left out.", "The remaining notes are on the crystal's structure and ground state.", "The gap in r²SCAN+rVV10 is typically 20 to 30% too narrow, by our tests."], "structure": {"cell": {"a": 3.755, "c": 24.09}, "sites": [["Ga", "3a", 0, 0, 0], ["Ga", "3a", 0, 0, 0.1009], ["Se", "3a", 0, 0, 0.2853], ["Se", "3a", 0, 0, 0.4823]], "relaxed_in": "r²SCAN+rVV10", "starting_structure": "a calculated one from the Materials Project"}, "values": {"host_band_gap_eV": 1.84, "stable_charges": [1, -1], "transition_levels": [{"charges": "+1/-1", "above_valence_band_eV": 0.71, "below_conduction_band_eV": 1.13}], "formation_energy_with_fermi_level_at_valence_band_top_eV": {"+1": 1.13, "0": 2.41, "-1": 2.55}, "formation_energy_with_fermi_level_in_mid_gap_eV": 1.62, "growth_for_these_energies": {"favours_the_defect": "most", "chemical_potentials_from_elements_at_0_K_eV": {"H": -0.71}, "in_equilibrium_with": ["H₂ gas at 1000 K and 1 bar"]}}, "ground_state": {"method": "r²SCAN+rVV10", "program": "our DFT code", "energy_above_hull_meV_per_atom": 0, "magnetic_order": "none"}, "notes_on_the_results": {"notes": ["Aligned by the mean electrostatic potential, HSE06's valence-band top lies 0.18 eV below r²SCAN+rVV10's, and its conduction-band bottom 0.26 eV above r²SCAN+rVV10's, whose gap is 1.40 eV with the supercell's settings. Unless it is said below, a deep level stays put while those edges move, so its depth changes by that edge's shift.", "With r²SCAN+rVV10, VASP also relaxed the states that are stable or nearly so in a larger supercell, of 128 atoms whose images lie 15.0 Å apart, and corrected them likewise. That changed their energies by +0.01 eV at +1, +0.04 eV at 0 and +0.03 eV at −1. The results include those changes, while the structures and any other state's energy are the first cell's. Counting from the valence-band top, the first cell alone gave (+1/−1) at 0.70 eV.", "The level (+1/−1) takes more than one electron at once (negative U), and there the charge 0 lies 0.58 eV higher.", "At a charge of +1, it has 2 Ga at 1.68 Å. At a charge of −1, it has 1 Ga at 1.78 Å."]}, "run_times": {"this_property": ["Our DFT code, r²SCAN single point, 2 runs (4 atoms): 5 s (100 k-points) and 12 s (400 k-points) on 4 vCPUs.", "Our DFT code, r²SCAN single point with band energies, 4 runs (4 atoms): from 7 s (100 k-points, bands at 25 k-points) to 11 s (100 k-points, bands at 80 k-points) on 4 vCPUs, summing to 36 s.", "Our DFT code, HSE06 single point with band energies (4 atoms, 196 k-points, bands at 2 k-points): 23 s on 16 vCPUs (AMD EPYC).", "Our DFT code, r²SCAN DFPT Γ-point phonons, permittivity and Born charges with their ground state (4 atoms, 256 k-points, 864-point k-mesh for the density and further k-points of its own for the field's response): 31 s on 16 vCPUs (AMD EPYC).", "pydefect, finite-size charge corrections, 21 runs: 2 to 3 s each on 4 vCPUs, summing to 49 s.", "Its runs, timed or not, include those on the perfect crystal, and any on an element, but not those behind its hull of competing phases."]}}